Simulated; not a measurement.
{"formula": "KNpVCl6", "space_group": "P-31c", "property": "band gap", "method": {"name": "HSE06, without phonons or spin–orbit coupling", "program": "dft", "known_error": "We have no test on such magnets, and in our tests on four magnetic dioxides of actinides HSE06 missed the measured gap by 0.3 eV on average."}, "notes": ["Whether the gap is direct is judged in the zone of the magnetic cell, which is twice as large as the crystal's primitive cell and folds its bands.", "Excitations within a partly filled d shell can absorb light far below this gap.", "Spin–orbit coupling, which is left out, splits a partly filled f shell, and may change this gap markedly.", "The remaining notes are on the crystal's structure and ground state.", "A partly filled 5f shell has several states in r²SCAN, and a calculation can end in one that is up to 0.1 eV per atom above the lowest, with another gap and another ranking of the magnetic orders.", "The ground state's moments on neptunium are the spins alone, without the orbital moments that spin–orbit coupling brings. The real moments on neptunium, and their order, may be quite different, or they may vanish.", "r²SCAN puts the filled 5f levels of neptunium too high and the empty ones too low, so the real gap may be much wider than r²SCAN's, as it was by 1.5 to 2 eV in our tests of three dioxides.", "r²SCAN+U+rVV10 can choose the wrong magnetic order, or give one to a crystal that really has none."], "caution": "The crystal's structure or ground state is in some doubt; see the notes after the results.", "structure": {"cell": {"a": 6.79, "c": 13.17}, "sites": [["K", "2b", 0, 0, 0], ["Np", "2c", "1/3", "2/3", 0.25], ["V", "2d", "2/3", "1/3", 0.25], ["Cl", "12i", 0.0273, 0.3774, 0.6379]], "relaxed_in": "r²SCAN+U+rVV10 (U = 1 eV on V)", "starting_structure": "a calculated one from the Alexandria database"}, "values": {"band_gap_eV": 3.77, "gap_type": "indirect, but nearly direct", "least_direct_gap_eV": 3.79, "band_gap_with_spin_orbit_eV": null, "sizes_of_the_largest_moments_within_atomic_spheres_μB": {"Np": 3.7, "V": 2.5}}, "ground_state": {"method": "r²SCAN+U+rVV10", "program": "dft", "energy_above_hull_meV_per_atom": 66, "band_gap_eV": 1.9, "band_gap_with_spin_orbit_eV": 1.74, "magnetic_order": "antiferromagnetic"}, "notes_on_the_results": {"notes": ["HSE06 with spin–orbit coupling isn't set up here for magnets. The change that the coupling makes in r²SCAN+U+rVV10 would leave a gap of 3.61 eV, but what it does to this partly filled shell there needn't hold in HSE06.", "The remaining notes are on the crystal's structure and ground state.", "In its magnetic order, a distortion strains the crystal by up to 1.1% and shifts atoms by up to 0.05 Å, which is averaged out in the structure that is given.", "The ground state's band edges weren't searched for again with spin–orbit coupling, so its gap with that may be too wide."]}, "run_times": {"this_property": ["HSE06 single point with band energies, 2 runs (36 atoms, 6 k-points, bands at 6 k-points, spin-polarised): 16 to 20 min each on 32 vCPUs (Intel Xeon).", "PBEsol+U single point, 2 runs (36 atoms, 4 k-points, spin-polarised): 73 s to 8.6 min each on 4 vCPUs (Intel Xeon).", "PBEsol+U search for the lowest filling of the orbitals (36 atoms, 4 k-points, spin-polarised, light settings): 2.9 min on 4 vCPUs (Intel Xeon).", "Together these used 21 vCPU-hours."]}}